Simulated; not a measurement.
{"formula": "AgInSn3", "space_group": "C2/m", "property": "relaxed structure and formation energy", "method": {"name": "r²SCAN", "program": "dft", "known_error": "On alloys and other crystals with few anions or none in our tests, it missed measured formation enthalpies by 0.05 eV per atom and volumes by 1.5% on average. Its competing phases and elements may have used any of our builds. Put on one zero, their energies agreed within 0.13 meV per atom in nine of ten, but about one magnetic run in fifty ended in another state."}, "notes": ["A learned potential took the relaxation's first steps, and DFT finished it. No distortion of lower symmetry was looked for, except any that an order of spins or orbitals brings, so the crystal may be unstable against one.", "The values with spin–orbit coupling rest on a further run, with no atom moved. All the others leave it out.", "The hull is built from a list of measured and predicted phases of these elements, in the same method. Most of those were relaxed by a learned potential and then loosely by DFT, which in a few left the potential's cell as it was.", "In our tests the cohesive energies of 22 transition metals missed by 0.4 eV per atom on average, and a compound carries its elements' errors in proportion.", "The states at the Fermi level are averaged over about 0.1 eV.", "A label such as Sn1 counts that element's sites, in the structure's order.", "The formation energy is relative to fcc Ag, tetragonal In and grey Sn.", "Our list of phases has no other structure of this formula, so none was compared.", "r²SCAN puts grey tin, the reference for Sn, about 0.1 eV per atom too far below white tin, the metal (against the real difference in Mehl et al., arXiv:2010.07168). So a metal's formation energy can be about 0.1 eV too high for each Sn atom, as our fit to measured intermetallics also finds, with a wide scatter. That changes its energy above the hull only where elemental Sn is a competing phase."], "structure": {"cell": {"a": 10.279, "b": 8.694, "c": 6.406, "beta": 113.56}, "sites": [["Ag", "4i", 0.2497, 0, 0.0044], ["In", "4i", 0.0642, 0, 0.2617], ["Sn", "4i", 0.4341, 0, 0.7384], ["Sn", "8j", 0.1638, 0.2488, 0.6571]], "relaxed_in": "r²SCAN", "before_relaxation": {"source": "a calculated one from the Alexandria database", "space_group": "C2/m", "cell": {"a": 10.115, "b": 9.013, "c": 6.39, "beta": 112.69}, "sites": [["Ag", "4i", 0.2505, 0, 0.0013], ["In", "4i", 0.0663, 0, 0.2703], ["Sn", "4i", 0.4317, 0, 0.7257], ["Sn", "8j", 0.1665, 0.2506, 0.6687]]}}, "values": {"formation_energy_eV_per_atom": 0.145, "energy_above_hull_meV_per_atom": 169, "cohesive_energy_eV_per_atom": 2.87, "band_gap_eV": 0.0, "states_at_fermi_level_per_eV_per_atom": 0.42, "unenhanced_sommerfeld_coefficient_mJ_per_K2_per_mol_of_atoms": 0.99, "density_g_per_cm3": 7.33, "volume_Å3_per_atom": 26.24, "magnetic_order": "none", "formation_energy_with_spin_orbit_eV_per_atom": 0.148, "band_gap_with_spin_orbit_eV": 0.0, "states_at_fermi_level_with_spin_orbit_per_eV_per_atom": 0.42, "dimensions_of_bonding": 3, "is_polar": false, "nearest_neighbours_Å": {"Ag–Sn": 2.95, "Ag–In": 2.98}, "neighbours": {"Ag": "6 Sn at 2.95 to 3.01 Å and 2 In at 2.98 and 2.99 Å", "In": "2 Ag at 2.98 and 2.99 Å, 1 In at 3.07 Å and 6 Sn (2 at 3.17, 2 at 3.38 and 2 at 3.42 Å)", "Sn1": "2 Ag at 3.00 and 3.01 Å and 7 Sn at 3.07 to 3.41 Å", "Sn2": "2 Ag at 2.95 and 2.97 Å, 5 Sn at 3.16 to 3.41 Å and 3 In (1 at 3.17, 1 at 3.38 and 1 at 3.42 Å)"}, "lowest_mixture_of_other_formulas": [{"formula": "Sn", "share_of_atoms": 0.6}, {"formula": "AgIn2", "space_group": "Fm-3m", "share_of_atoms": 0.24, "formation_energy_eV_per_atom": -0.066, "structure_is_by_analogy": true}, {"formula": "Ag3In", "space_group": "Pmmn", "share_of_atoms": 0.16, "formation_energy_eV_per_atom": -0.054, "structure_is_by_analogy": true}], "energy_above_that_mixture_meV_per_atom": 169}, "notes_on_the_results": {"notes": ["The AgIn₂ in the mixture lies 19 meV per atom below a measured form, which is in space group I4/mcm (COD 1509415).", "No moments survive from a start with parallel spins."]}, "run_times": {"relaxation_and_ground_state": ["The learned potential PET-MAD, first guess at the structure, which DFT may not use (10 atoms): 12 s on 4 vCPUs (Intel Xeon).", "r²SCAN single point, 2 runs (10 atoms): 11 s (120 k-points, light settings) and 15 s (36 k-points, spin-polarised) on 4 vCPUs (AMD EPYC).", "r²SCAN single point, 2 runs (10 atoms): 8 s (120 k-points, spin-polarised, light settings) and 13 s (384 k-points) on 16 vCPUs.", "r²SCAN relaxation, 2 runs (10 atoms): 11 s (147 k-points, 7 steps) and 38 s (384 k-points, 8 steps) on 16 vCPUs (AMD EPYC).", "r²SCAN single point with band energies (10 atoms, 175 k-points, bands at 242 k-points): 16 s on 16 vCPUs (AMD EPYC).", "r²SCAN single point with density of states (10 atoms, 75 k-points, 600-point k-mesh for the density of states): 10 s on 16 vCPUs (AMD EPYC).", "r²SCAN+SOC single point with density of states (10 atoms, 75 k-points, 600-point k-mesh for the density of states): 42 s on 16 vCPUs (AMD EPYC).", "Together these used 39 vCPU-minutes."]}}